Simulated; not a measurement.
{"material": "amorphous SiO₂/largely crystalline HfO₂ with an oxide layer of 75% P and 25% Sr", "family": "dipole layers between amorphous silica and largely crystalline hafnia", "design": {"dopant": "Sr", "codopant": "P", "share": 75}, "added_cations_1e14_per_cm2": {"P": 5.44, "Sr": 1.81}, "method": "Learned potentials made this structure. NEP89 quenched the two films, and PET-MAD relaxed them, and then, with every mass set to 25 u, melted the middle of the stack at 5000 K, held it at 3200 K for 4.5 ps, cooled it to 1400 K in 9 ps and then to 100 K, and relaxed it. r²SCAN at 500 eV (PAW, Γ point, dipole correction) then relaxed it for up to 12 steps, towards 0.12 eV/Å. Atoms tagged 0 stayed where the potentials put them, and those tagged 2 moved as one body. The undoped stacks' and crystalline oxides' values were calculated beforehand in the DFT code, with the same PAW files. A threshold shift is the vacuum step of a blank, which is the same stack with a layer of HfO₂, less this stack's. In trials with P alone, no chain of bonds joined the silica to the hafnia in 3 of 16 cells. The shift of such a cell is that of two separate faces with the oxide between them, and not of a bonded gate stack.", "check_against_measurements": "This method missed its check: for six elements, differences between mean shifts were 0.32 V off, where 0.25 was allowed and predicting no change gives 0.44. That supports a large change's direction, and not its size. The other quantities are unchecked. No measured shift was compared for P. Measured with Sr alone, in other stacks: the most negative of five caps of unknown dose (Kirsch et al., Applied Physics Letters, 2008), whose shifts were 0.25 to 0.6 V in size (Sivasubramani et al., VLSI Symposium 2007).", "limits": "There is no silicon channel, gate metal or fixed charge, and the layer was put at the interface by hand. The potentials have no explicit long-range electrostatics. PET-MAD's energies favour large dipoles more than r²SCAN's do, so it probably exaggerates differences between layers. The slab's free faces can set its gap. The melt's height is fixed by an assumed volume for each oxide, which the added thickness mostly repeats.", "note": "This is one small glass. Its step scatters from glass to glass by 0.6 to 1.2 V, depending on the layer, so only the mean of many is a prediction. A state's shares are as the DFT code divides it among the atoms, and another division would give other shares.", "zero_of_the_shifts": "The blank only adds HfO₂ to HfO₂, which should shift nothing, yet its vacuum step lies 0.26 ± 0.05 V from that of the stack with no layer, for an unknown cause. So the zero of these shifts is unsure by about that much, and those from the blank were mostly more negative than the measured ones.", "threshold_shift_of_all_cells_V": {"mean": -0.526, "standard_error": 0.096, "cells": 126, "mean_from_the_stack_with_no_layer": -0.262}, "r2SCAN": {"vacuum_step_hafnia_less_silica_eV": -0.366, "slab_gap_eV": 4.051, "highest_filled_state_shares": {"O": 0.95, "Si": 0.0, "Hf": 0.05, "P": 0.0, "Sr": 0.0}, "lowest_empty_state_shares": {"O": 0.41, "Si": 0.0, "Hf": 0.58, "P": 0.0, "Sr": 0.0}, "threshold_shift_V": -1.464, "largest_force_left_eV_per_angstrom": 0.111, "dopants": {"P": {"effective_coordination_number": 3.89, "oxygen_bond_angstrom": 1.535, "share_of_its_oxygens_on_Si": 0.33, "share_of_its_oxygens_on_Hf": 0.5}, "Sr": {"effective_coordination_number": 4.06, "oxygen_bond_angstrom": 2.428, "share_of_its_oxygens_on_Si": 0.4, "share_of_its_oxygens_on_Hf": 0.2}}, "Si_O_Si_bridges": 42, "oxygens_on_one_Si": 12, "O_O_bonds": 0}, "structure_from_the_learned_potentials": {"cell_angstrom": [10.5, 10.5, 30.0], "elements": "O O Si O O Si O O O O Si Si O Si O O Si Si Si O Si O O O Si Si O O O O Si Si O O O O Si O O O O O Si O Si Si O Si O O O O Si O O O O O O O O Si O Si Si Si O O Si O O O O O Hf O O O O O O Hf Hf Hf Hf O Hf Hf O O O O O O O Hf O Hf O O O O O O Hf O Hf Hf O O Hf O Hf O O O O O Hf Hf Hf O O Hf O O O Hf O O O Hf Hf O O Hf O O O O Hf Hf O O P O O O P Sr O O O Sr P O O O O O O P O P O O P O O", "tags": "1001110011011110011100101001010001101000000101000011000101100111111101012112212121111221111122222121122112221122212211111111222211122122121122221111111111111111111111111", "positions_angstrom": [[0.438, 6.867, 10.115], [4.109, 6.675, 7.409], [1.584, 4.051, 7.932], [9.277, 10.266, 12.02], [9.152, 6.869, 12.089], [1.968, 2.732, 10.523], [2.352, 7.379, 5.656], [8.678, 5.124, 7.549], [5.477, 2.862, 12.918], [0.457, 4.901, 12.044], [1.629, 8.667, 6.376], [0.251, 6.403, 11.691], [6.886, 9.695, 15.328], [1.051, 8.259, 9.501], [9.247, 1.134, 9.731], [1.655, 8.47, 8.002], [7.398, 9.168, 8.465], [2.434, 8.027, 13.483], [9.223, 10.165, 10.395], [4.941, 1.955, 10.266], [3.836, 0.393, 6.234], [2.869, 3.189, 7.464], [3.719, 8.312, 12.481], [0.127, 3.354, 7.768], [3.818, 8.496, 10.867], [7.943, 5.652, 6.185], [7.91, 9.407, 5.365], [10.442, 9.376, 9.772], [6.96, 10.434, 7.545], [2.3, 8.578, 10.419], [5.672, 6.67, 7.829], [6.789, 10.482, 5.924], [5.194, 10.15, 5.684], [2.49, 1.346, 9.84], [4.849, 5.179, 14.407], [5.534, 3.272, 6.59], [8.641, 0.958, 12.914], [0.074, 8.82, 5.888], [6.182, 8.06, 8.524], [6.534, 6.389, 6.497], [7.602, 4.289, 5.313], [2.514, 9.981, 5.982], [3.943, 3.288, 6.235], [4.43, 9.885, 10.223], [9.007, 8.393, 6.091], [6.744, 8.09, 14.98], [3.984, 0.674, 7.839], [2.973, 6.073, 6.403], [8.116, 2.613, 7.216], [3.692, 1.853, 5.48], [0.508, 2.42, 11.122], [1.872, 4.025, 9.547], [9.042, 3.619, 8.064], [3.614, 4.779, 5.58], [7.008, 1.477, 5.28], [4.514, 7.102, 10.346], [8.846, 6.849, 5.538], [0.58, 7.458, 18.446], [8.549, 2.272, 11.963], [8.65, 8.45, 7.689], [5.913, 5.393, 8.797], [3.995, 0.808, 9.492], [8.909, 3.644, 9.69], [9.461, 2.46, 10.643], [4.726, 3.026, 11.511], [5.589, 5.882, 10.363], [3.05, 7.907, 18.359], [5.079, 4.559, 11.073], [7.038, 2.917, 6.05], [7.805, 9.496, 9.977], [1.665, 5.462, 7.154], [3.057, 3.059, 11.733], [0.454, 5.965, 24.714], [9.398, 6.207, 21.063], [2.886, 4.061, 20.556], [8.095, 7.706, 22.705], [5.374, 0.711, 22.9], [1.575, 2.492, 20.798], [8.139, 2.454, 24.66], [1.389, 2.338, 17.97], [0.449, 2.465, 24.719], [6.552, 3.84, 14.4], [3.935, 7.799, 20.171], [10.089, 5.943, 19.308], [6.489, 6.073, 17.78], [0.447, 9.467, 24.72], [6.847, 4.205, 24.287], [7.596, 7.675, 20.578], [9.094, 9.22, 21.062], [4.58, 6.257, 16.665], [7.366, 5.393, 13.282], [6.844, 5.887, 21.061], [8.095, 4.203, 22.702], [8.139, 9.451, 24.665], [5.374, 4.21, 22.897], [1.597, 7.716, 24.291], [0.124, 0.713, 22.903], [2.045, 0.533, 20.695], [2.845, 7.722, 22.704], [9.098, 4.202, 19.022], [6.569, 4.277, 18.809], [8.095, 0.702, 22.707], [5.374, 7.714, 22.899], [9.288, 2.613, 21.136], [7.252, 2.649, 17.606], [0.122, 7.715, 22.904], [4.259, 2.461, 23.186], [6.845, 7.706, 24.29], [8.619, 1.656, 18.806], [0.446, 3.139, 14.979], [1.595, 0.715, 24.294], [8.144, 5.95, 24.66], [9.51, 2.46, 23.188], [4.149, 2.424, 21.098], [5.698, 2.459, 24.714], [2.89, 9.467, 24.664], [3.754, 5.94, 20.925], [6.801, 2.205, 20.753], [7.628, 4.086, 20.628], [5.364, 0.968, 20.096], [10.484, 2.642, 19.41], [0.159, 0.635, 20.034], [6.794, 9.967, 20.249], [8.493, 0.601, 20.562], [2.846, 4.213, 22.701], [2.895, 5.966, 24.655], [2.892, 2.468, 24.663], [9.512, 5.959, 23.188], [2.024, 9.212, 14.382], [8.184, 6.823, 18.773], [5.673, 7.44, 19.248], [9.508, 9.462, 23.191], [6.844, 0.706, 24.291], [4.148, 9.71, 20.963], [5.702, 5.959, 24.711], [4.262, 5.962, 23.182], [1.111, 4.688, 19.692], [0.124, 4.21, 22.903], [7.106, 0.54, 13.281], [1.809, 8.937, 20.109], [1.6, 4.213, 24.289], [4.258, 9.463, 23.19], [5.697, 9.458, 24.718], [2.845, 0.72, 22.708], [7.702, 6.626, 12.51], [5.872, 1.421, 18.247], [1.238, 7.274, 12.676], [7.237, 7.17, 16.164], [1.626, 8.565, 18.588], [1.983, 4.312, 13.699], [8.524, 3.471, 14.313], [1.408, 9.705, 17.669], [6.869, 6.592, 11.19], [3.234, 10.098, 16.106], [2.923, 2.238, 17.998], [3.24, 1.0, 19.025], [3.481, 1.956, 16.647], [4.832, 0.234, 14.349], [6.732, 4.333, 16.342], [9.488, 1.209, 14.275], [3.503, 3.49, 18.685], [4.394, 6.42, 15.172], [2.956, 6.708, 14.594], [6.26, 0.486, 14.6], [5.135, 7.754, 14.772], [6.575, 1.782, 15.394], [9.552, 2.614, 15.071], [7.352, 7.854, 13.434], [9.051, 2.408, 16.484]]}, "structure_after_r2SCAN": {"cell_angstrom": [10.5, 10.5, 30.0], "elements": "O O Si O O Si O O O O Si Si O Si O O Si Si Si O Si O O O Si Si O O O O Si Si O O O O Si O O O O O Si O Si Si O Si O O O O Si O O O O O O O O Si O Si Si Si O O Si O O O O O Hf O O O O O O Hf Hf Hf Hf O Hf Hf O O O O O O O Hf O Hf O O O O O O Hf O Hf Hf O O Hf O Hf O O O O O Hf Hf Hf O O Hf O O O Hf O O O Hf Hf O O Hf O O O O Hf Hf O O P O O O P Sr O O O Sr P O O O O O O P O P O O P O O", "tags": "1001110011011110011100101001010001101000000101000011000101100111111101012112212121111221111122222121122112221122212211111111222211122122121122221111111111111111111111111", "positions_angstrom": [[0.608, 6.714, 10.049], [4.109, 6.675, 7.409], [1.584, 4.051, 7.932], [9.318, 10.186, 12.021], [9.223, 6.569, 11.913], [1.953, 2.736, 10.521], [2.352, 7.379, 5.656], [8.678, 5.124, 7.549], [5.458, 2.694, 12.804], [0.865, 4.948, 12.155], [1.629, 8.667, 6.376], [0.408, 6.346, 11.66], [6.868, 9.49, 15.21], [1.081, 8.173, 9.491], [9.38, 1.037, 9.715], [1.655, 8.47, 8.002], [7.398, 9.168, 8.465], [2.359, 8.097, 13.358], [9.248, 10.08, 10.404], [4.93, 1.992, 10.147], [3.836, 0.393, 6.234], [2.869, 3.189, 7.464], [3.67, 8.408, 12.407], [0.127, 3.354, 7.768], [3.83, 8.528, 10.814], [7.943, 5.652, 6.185], [7.91, 9.407, 5.365], [10.375, 9.167, 9.799], [6.96, 10.434, 7.545], [2.329, 8.64, 10.332], [5.672, 6.67, 7.829], [6.789, 10.482, 5.924], [5.194, 10.15, 5.684], [2.462, 1.34, 9.83], [4.726, 5.055, 14.108], [5.534, 3.272, 6.59], [8.618, 0.852, 12.897], [0.074, 8.82, 5.888], [6.182, 8.06, 8.524], [6.534, 6.389, 6.497], [7.602, 4.289, 5.313], [2.514, 9.981, 5.982], [3.943, 3.288, 6.235], [4.462, 9.912, 10.187], [9.007, 8.393, 6.091], [6.752, 7.896, 14.801], [3.984, 0.674, 7.839], [2.973, 6.073, 6.403], [8.116, 2.613, 7.216], [3.692, 1.853, 5.48], [0.494, 2.463, 11.139], [1.873, 4.024, 9.537], [9.042, 3.619, 8.064], [3.614, 4.779, 5.58], [7.008, 1.477, 5.28], [4.512, 7.1, 10.346], [8.846, 6.849, 5.538], [0.05, 7.176, 18.116], [8.522, 2.152, 11.917], [8.65, 8.45, 7.689], [5.913, 5.393, 8.797], [3.973, 0.815, 9.472], [8.886, 3.559, 9.682], [9.465, 2.375, 10.625], [4.719, 3.002, 11.426], [5.583, 5.879, 10.353], [2.546, 7.455, 18.021], [5.109, 4.546, 11.071], [7.038, 2.917, 6.05], [7.788, 9.516, 9.973], [1.665, 5.462, 7.154], [3.076, 3.025, 11.691], [-0.067, 5.645, 24.333], [8.91, 5.727, 20.707], [2.338, 3.774, 20.178], [7.574, 7.387, 22.324], [4.853, 0.391, 22.519], [1.058, 2.19, 20.353], [7.618, 2.135, 24.278], [0.955, 2.071, 17.573], [-0.072, 2.146, 24.338], [6.494, 3.756, 14.2], [3.386, 7.492, 19.852], [9.571, 5.615, 18.936], [6.087, 5.832, 17.532], [-0.074, 9.148, 24.339], [6.326, 3.886, 23.906], [7.026, 7.476, 20.243], [8.604, 8.898, 20.686], [4.363, 6.207, 16.314], [7.33, 5.272, 13.099], [6.322, 5.644, 20.712], [7.574, 3.884, 22.32], [7.618, 9.132, 24.284], [4.853, 3.891, 22.516], [1.076, 7.397, 23.91], [-0.397, 0.393, 22.522], [1.61, 0.272, 20.28], [2.323, 7.402, 22.323], [8.516, 3.879, 18.637], [6.008, 4.035, 18.52], [7.573, 0.383, 22.326], [4.853, 7.394, 22.518], [8.814, 2.283, 20.728], [6.848, 2.421, 17.379], [-0.399, 7.396, 22.523], [3.738, 2.142, 22.805], [6.324, 7.387, 23.908], [8.131, 1.235, 18.416], [0.344, 3.092, 14.94], [1.074, 0.396, 23.913], [7.623, 5.631, 24.279], [8.989, 2.14, 22.807], [3.591, 2.066, 20.706], [5.177, 2.139, 24.333], [2.369, 9.148, 24.283], [3.246, 5.62, 20.567], [6.318, 1.947, 20.34], [7.13, 3.875, 20.301], [4.903, 0.702, 19.722], [9.959, 2.292, 18.928], [-0.296, 0.313, 19.608], [6.307, 9.673, 19.892], [8.042, 0.287, 20.199], [2.324, 3.894, 22.32], [2.374, 5.646, 24.274], [2.371, 2.149, 24.281], [8.991, 5.64, 22.806], [2.007, 9.22, 14.346], [7.713, 6.606, 18.51], [5.17, 7.214, 18.947], [8.987, 9.143, 22.81], [6.322, 0.386, 23.91], [3.647, 9.433, 20.578], [5.18, 5.64, 24.33], [3.741, 5.643, 22.801], [0.602, 4.387, 19.264], [-0.397, 3.891, 22.522], [7.08, 0.384, 13.195], [1.373, 8.652, 19.7], [1.078, 3.894, 23.908], [3.736, 9.143, 22.808], [5.176, 9.139, 24.336], [2.324, 0.4, 22.326], [7.779, 6.5, 12.375], [5.408, 1.154, 17.864], [1.1, 7.533, 12.513], [7.082, 6.884, 15.952], [1.166, 8.219, 18.19], [2.16, 3.982, 13.86], [8.447, 3.384, 14.248], [1.058, 9.342, 17.24], [6.908, 6.586, 11.086], [3.208, 9.933, 16.122], [2.48, 2.038, 17.597], [2.815, 0.748, 18.556], [3.048, 1.857, 16.227], [4.799, 0.055, 14.29], [6.432, 4.152, 16.117], [9.403, 1.134, 14.285], [3.034, 3.275, 18.32], [4.314, 6.349, 14.809], [2.894, 6.675, 14.259], [6.231, 0.291, 14.513], [5.174, 7.584, 14.386], [6.559, 1.589, 15.296], [9.465, 2.556, 15.052], [7.541, 7.725, 13.324], [8.939, 2.423, 16.465]]}, "run_times": ["melt and quench of 2 cells with the learned potential PET-MAD, 64 runs (169 atoms): 3,320 to 8,867 s each on 4 vCPUs (AMD EPYC).", "r²SCAN relaxation, 127 runs (169 atoms): 142 to 1,340 s each on 16 vCPUs (AMD EPYC, Intel Xeon).", "HSE06 single point, 4 runs (169 atoms): 420 to 1,516 s each on 16 vCPUs (AMD EPYC, Intel Xeon)."]}